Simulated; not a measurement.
{"formula": "MnWO4", "space_group": "P2/c", "property": "the optical frequencies, with the atoms that move in each", "method": {"name": "lattice dynamics at Γ, starting from the crystal as relaxed in BEEF-vdW", "program": "VASP 6.6.1", "run_in": "BEEF-vdW", "as_run": ["VASP calculated the vibrations at Γ from displacements in BEEF-vdW, for the relaxed crystal, in its magnetic order."], "in_general": "The harmonic frequencies at the zone centre of the primitive cell are calculated in the ground state's own method and magnetic order, for a metal or an insulator. They leave out the longitudinal shift, anharmonicity and the rest of the zone, so they can't show that a crystal is stable. Against 15 or more crystals' measurements, r²SCAN's and HSE06's highest frequency was typically 2 or 3% off, more if soft. Our DFT code gives the force constants, or VASP the forces on displaced atoms, from which our own scripts take them. The scripts impose the crystal's symmetry and the acoustic sum rule, and find the modes."}, "notes": ["VASP calculated the vibrations at Γ from displacements in BEEF-vdW, for the relaxed crystal, in its magnetic order."], "structure": {"cell": {"a": 4.842, "b": 5.871, "c": 5.038, "beta": 90.94}, "sites": [["Mn", "2e", 0, 0.1819, 0.25], ["W", "2f", 0.5, 0.679, 0.25], ["O", "4g", 0.2481, 0.1294, 0.6029], ["O", "4g", 0.2884, 0.3949, 0.0585]], "relaxed_in": "BEEF-vdW", "starting_structure": "a measured one from the Crystallography Open Database"}, "values": {"lowest_optical_vibration_at_Γ_in_cm⁻¹": 78, "highest_vibration_at_Γ_without_the_longitudinal_shift_in_cm⁻¹": 815}, "notes_on_the_results": {"notes": ["Optical vibrations at Γ in cm⁻¹, each with the element that has the largest share of its kinetic energy: 78 (80% W), 119 (48% Mn), 144 (62% Mn), 145 (46% Mn), 153 (81% Mn), 167 (75% O), 172 (70% Mn), 178 (77% Mn), 183 (50% Mn), 235 (84% O), 247 (75% O), 255 (97% O), 261 (37% W), 270 (68% O), 292 (95% O), 298 (99% O), 321 (98% O), 326 (84% O), 338 (89% O), 385 (98% O), 397 (99% O), 410 (96% O), 446 (97% O), 472 (98% O), 504 (99% O), 515 (90% O), 615 (97% O), 620 (95% O), 651 (97% O), 713 (89% O), 726 (91% O), 798 (99% O), 815 (96% O). In a polar crystal these are the transverse frequencies.", "Each element's frequency in cm⁻¹, if one of its atoms moved in every primitive cell, all in step, with the other atoms held, as a root mean square over sites and directions: Mn 175, W 240 and O 476. The root mean square of all the frequencies at Γ, with the three acoustic ones as zero, is 407 cm⁻¹."]}, "run_times": {"this_calculation": ["VASP, BEEF-vdW forces in one displaced cell for Γ phonons, 38 runs (48 atoms, 30 k-points, spin-polarised): 36 min to 1.7 h each on 16 vCPUs, summing to 40 h."]}}